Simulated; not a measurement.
{"formula": "Co2MnFe3(PO4)6", "space_group": "R3", "property": "relaxed structure and formation energy", "method": {"name": "r²SCAN+U (U = 2.3 eV on Co, 1.7 eV on Mn and 2.5 eV on Fe)", "program": "dft", "known_error": "On oxides and halides with a U in our tests, it missed measured formation enthalpies by 0.03 eV per atom and volumes by 1% on average. Its competing phases and elements may have used any of our builds. Put on one zero, their energies agreed within 0.13 meV per atom in nine of ten, but about one magnetic run in fifty ended in another state."}, "notes": ["A learned potential took the relaxation's first steps, and DFT finished it. No distortion of lower symmetry was looked for, except any that an order of spins or orbitals brings, so the crystal may be unstable against one.", "The hull is built from a list of measured and predicted phases of these elements, in the same method. Most of those were relaxed by a learned potential and then loosely by DFT, which in a few left the potential's cell as it was.", "The energies of the metals with a U, and of O₂, F₂ and Cl₂, each have a shift that is fitted to measured formation enthalpies.", "A label such as Co1 counts that element's sites, in the structure's order.", "The formation energy is relative to Co's fitted energy, Mn's fitted energy, Fe's fitted energy, black P (measured enthalpies usually start from red P or else from white P, which lies higher) and O₂'s fitted energy.", "In our tests on oxides, the gap in r²SCAN with a U missed measured ones by 0.5 eV on average, and was about as often too wide as too narrow.", "r²SCAN+U can choose the wrong magnetic order, or give one to a crystal that really has none."], "caution": "Some of these results are doubtful; see the notes after them.", "values": {"formation_energy_eV_per_atom": -2.105, "energy_above_hull_meV_per_atom": 41, "band_gap_eV": 0.65, "gap_is_direct": true, "least_direct_gap_eV": 0.65, "density_g_per_cm3": 3.57, "volume_Å3_per_atom": 11.77, "magnetic_order": "ferrimagnetic", "kind_of_order_is_decided_in_this_method": false, "net_moment_μB_per_formula_unit": 5.0, "dimensions_of_bonding": 3, "is_polar": true, "nearest_neighbours_Å": {"P–O": 1.5, "Mn–O": 1.85, "Fe–O": 1.9, "Co–O": 2.04}, "neighbours": {"Co1": "6 O (3 at 2.04 and 3 at 2.06 Å) [CoO₆ octahedron, angles 76 to 105°]", "Co2": "6 O (3 at 2.14 and 3 at 2.15 Å)", "Mn": "6 O (3 at 1.85 and 3 at 1.93 Å) [MnO₆ octahedron, angles 80 to 98°]", "Fe1": "6 O (3 at 1.93 and 3 at 2.12 Å) [FeO₆ octahedron, uneven bonds, angles 73 to 100°]", "Fe2 and Fe3": "6 O at 1.90 to 2.09 Å [FeO₆ octahedron, angles 75 to 100°]", "P1 and P2": "4 O at 1.50 to 1.57 Å", "O1, O4 and O7": "1 P at 1.54 to 1.56 Å, 1 Co at 2.04 to 2.14 Å and 1 Fe at 2.05 to 2.12 Å", "O2, O3 and O5": "1 P at 1.50 to 1.52 Å and 1 Fe at 1.90 to 1.93 Å (P–O–Fe 150 to 151°)", "O6": "1 P at 1.53 Å and 1 Mn at 1.85 Å (P–O–Mn 154°)", "O8": "1 P at 1.57 Å, 1 Mn at 1.93 Å and 1 Co at 2.15 Å"}, "shortest_distances_of_other_pairs_Å": {"Co–Fe": 2.86, "Co–Mn": 2.89}, "lowest_mixture_of_other_formulas": [{"formula": "Co3Fe4(PO4)6", "space_group": "P-1", "share_of_atoms": 0.685, "formation_energy_eV_per_atom": -2.156, "structure_is_from": "the Materials Project"}, {"formula": "MnP2O7", "space_group": "P-1", "share_of_atoms": 0.185, "formation_energy_eV_per_atom": -2.249, "structure_is_from": "the Materials Project"}, {"formula": "MnPO4", "space_group": "P2_1/c", "share_of_atoms": 0.056, "formation_energy_eV_per_atom": -2.34, "structure_is_by_analogy": true}, {"formula": "FePO4", "space_group": "P-1", "share_of_atoms": 0.056, "formation_energy_eV_per_atom": -2.197, "structure_is_from": "the Materials Project"}, {"formula": "O2", "share_of_atoms": 0.018}], "energy_above_that_mixture_meV_per_atom": 41}, "structure": {"cell": {"a": 8.514, "c": 20.249}, "sites": [["Co", "3a", 0, 0, -0.0013], ["Co", "3a", 0, 0, 0.4979], ["Mn", "3a", 0, 0, 0.6407], ["Fe", "3a", 0, 0, 0.1449], ["Fe", "3a", 0, 0, 0.3565], ["Fe", "3a", 0, 0, 0.8537], ["P", "9b", 0.0016, 0.2981, 0.2518], ["P", "9b", 0.0037, 0.7099, 0.7473], ["O", "9b", 0.012, 0.1778, 0.927], ["O", "9b", 0.0091, 0.2032, 0.3131], ["O", "9b", 0.0239, 0.817, 0.8092], ["O", "9b", 0.0176, 0.8299, 0.4242], ["O", "9b", 0.1322, 0.4671, 0.8556], ["O", "9b", 0.1476, 0.6727, 0.3521], ["O", "9b", 0.1723, 0.6869, 0.7357], ["O", "9b", 0.1693, 0.4934, 0.2435]], "relaxed_in": "r²SCAN+U (U = 2.3 eV on Co, 1.7 eV on Mn and 2.5 eV on Fe)", "before_relaxation": {"source": "a calculated one from the Materials Project", "space_group": "R3", "cell": {"a": 8.62, "c": 20.367}, "sites": [["Co", "3a", 0, 0, 0], ["Co", "3a", 0, 0, 0.4977], ["Mn", "3a", 0, 0, 0.6408], ["Fe", "3a", 0, 0, 0.1449], ["Fe", "3a", 0, 0, 0.3556], ["Fe", "3a", 0, 0, 0.8553], ["P", "9b", 0.0011, 0.2977, 0.2513], ["P", "9b", 0.0024, 0.7095, 0.7484], ["O", "9b", 0.0084, 0.1781, 0.9268], ["O", "9b", 0.0107, 0.2039, 0.3127], ["O", "9b", 0.0147, 0.8127, 0.8103], ["O", "9b", 0.0175, 0.8322, 0.4252], ["O", "9b", 0.1339, 0.4654, 0.8554], ["O", "9b", 0.1446, 0.6697, 0.3529], ["O", "9b", 0.1684, 0.6836, 0.7381], ["O", "9b", 0.1722, 0.4914, 0.2419]]}}, "notes_on_the_results": {"notes": ["Through its 6 O, Co1 shares faces with 2 Fe, and corners with 6 P. Through its 6 O, Co2 shares faces with 1 Mn and 1 Fe, and corners with 6 P. Through its 6 O, Mn shares a face with 1 Co, and corners with 6 P. Through its 6 O, each Fe shares a face with 1 Co, and corners with 6 P. Through its 4 O, each P shares corners with 2 Co, 1 Mn and 3 Fe.", "The FePO₄ in the mixture lies 17 meV per atom below a measured form, which is in space group P3_121 (COD 1518115).", "No other structure of this formula was found to lie lower.", "The magnetic order is undecided, since the runs disagree on how the lowest states rank.", "Against the structure on which the magnetic orders were first compared, the lowest one's relaxation strains the crystal by up to 1.0% and shifts atoms by up to 0.09 Å.", "Occupations of the d shells' natural orbitals, out of 1 for each spin, with U = 2.3 eV on Co and 2.5 eV on Fe and 1.7 eV on Mn: Co1, majority 1.00 × 3, 0.99 × 2 and minority 1.00, 0.33, 0.30, 0.13, 0.12; Co2, majority 1.00 × 3, 0.99 × 2 and minority 1.00, 0.99, 0.09 × 2, 0.03; Mn, majority 0.99 × 3, 0.44 × 2 and minority 0.30 × 2, 0.15 × 2, 0.12; Fe1, majority 1.00, 0.99 × 4 and minority 0.21 × 2, 0.11 × 2, 0.08. Other sites are left out.", "The electrons with a U may settle in several states, and this is the lowest that a search found in this cell. The orbitals with a U have less symmetry than the starting structure, and the atoms were free to follow.", "The band gap is direct, at Γ. Both edges of the gap belong to the minority spin."]}, "run_times": {"relaxation_and_ground_state": ["The learned potential PET-OMat, first guess at the structure, which DFT may not use (36 atoms): 18 s on 4 vCPUs (AMD EPYC).", "r²SCAN+U single point, 5 runs (36 atoms, 3×3×3 k-mesh, spin-polarised): 46 s to 10 min each on 16 vCPUs (AMD EPYC), summing to 32 min.", "r²SCAN+U search for the lowest filling of the orbitals, 3 runs (36 atoms, spin-polarised, light settings): from 2.2 min (8 k-points) to 33 min (9 k-points) on 4 vCPUs (AMD EPYC), summing to 65 min.", "r²SCAN+U single point, 67 runs: from 22 s (36 atoms, 3×3×3 k-mesh, spin-polarised) to 16 min (72 atoms, 72 k-points, spin-polarised) on 16 vCPUs (AMD EPYC), summing to 2.3 h.", "r²SCAN+U relaxation, 15 runs (spin-polarised): from 4.6 min (36 atoms, 144 k-points, 2 steps) to 26 min (72 atoms, 60 k-points, 10 steps) on 16 vCPUs (AMD EPYC), summing to 2.8 h.", "r²SCAN+U single point with band energies, 2 runs (36 atoms, 144 k-points, spin-polarised): 2.2 min (bands at 8 k-points) and 4.6 min (bands at 229 k-points) on 16 vCPUs (AMD EPYC).", "Together these used 96 vCPU-hours."]}}